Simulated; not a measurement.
{"formula": "SrPtSn", "space_group": "P-62m", "property": "Mössbauer parameters", "of": {"nucleus": "119Sn"}, "method": {"name": "r²SCAN", "program": "dft", "known_error": "In our tests its isomer shifts missed 27 measured ones by 0.12 mm/s on average, and its splittings were typically a quarter off, and too large for tin(II)."}, "notes": ["The parameters are for atoms at rest. Velocities are for the γ ray of 23.87 keV. The splitting has the sign of eQVzz, for the excited level's tabulated quadrupole moment Q of −132 mb (Stone, IAEA, INDC(NDS)-0833, 2021).", "The isomer shift is against CaSnO₃ or SnO₂, from the density at the nucleus by a straight line that is fitted to the measured shifts of 27 sites. How well it ranks similar crystals hasn't been tested.", "Spin–orbit coupling is left out, which can move the gradients at and beside Pt and Sn. In our tests it moved some heavy elements' by next to nothing, and Bi's in Bi₂Se₃ by over half."], "values": {"sites": {"Sn": {"isomer_shift_mm_per_s": 1.93, "quadrupole_splitting_mm_per_s": -0.66, "Vzz_1e21_V_per_m2": 7.32, "asymmetry": 0.76, "Vzz_axis": "at right angles to c"}}}, "structure": {"cell": {"a": 7.6, "c": 4.339}, "sites": [["Sr", "3f", 0.4153, 0, 0], ["Pt", "1a", 0, 0, 0], ["Pt", "2d", "1/3", "2/3", 0.5], ["Sn", "3g", 0.7536, 0, 0.5]], "relaxed_in": "r²SCAN", "starting_structure": "a calculated one from the Alexandria database"}, "ground_state": {"method": "r²SCAN", "program": "dft", "energy_above_hull_meV_per_atom": 52, "magnetic_order": "none"}, "notes_on_the_results": {"notes": ["By Löwdin's projections, Sn's valence shell holds 1.35 s and 2.73 p electrons, of which the p orbital along the axis of Vzz holds 0.83 electrons, and the two across it 0.95 each on average. These counts move charge from anions to cations, so they compare only between sites with like neighbours, and to about 0.03 electron. In our tests an imbalance of under 0.2 electron followed the gradient poorly. In a few test crystals an s electron was worth about +3.6 mm/s of shift, and a p electron −0.4.", "The remaining notes are on the crystal's structure and ground state.", "The crystal lies 52 meV per atom above another structure of this formula, a measured one (COD 1535520) in space group Pnma."]}, "run_times": {"this_property": ["r²SCAN single point with electric field gradients (9 atoms, 2,299 k-points): 30 s on 16 vCPUs (Intel Xeon).", "r²SCAN single point with electric field gradients (9 atoms, 1,215 k-points): 60 s on 4 vCPUs (Intel Xeon).", "r²SCAN single point (9 atoms, 588 k-points): 56 s on 4 vCPUs (Intel Xeon).", "Together these used 16 vCPU-minutes."]}}